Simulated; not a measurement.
{"formula": "ZnCl2", "space_group": "P4_2/nmc", "property": "phonon spectrum", "method": {"name": "harmonic phonons by finite displacements in r²SCAN+rVV10", "program": "The DFT code for the forces and phonopy 4.13 for the interpolation, with our own scripts for the force constants and sums", "known_error": "In our tests of r²SCAN on insulators without moments, the highest optical frequency at Γ, without any longitudinal shift, was typically 1.3% from the measured one (91 crystals) and the entropy at 298 K 1.2% (62), with nine in ten within about 6 and 4%, but one soft polar mode was 30% too low."}, "notes": ["The force constants are from frozen waves at 12 distinct wavevectors, on a superlattice that is at least 14 Å across.", "The LO–TO splitting is from Born charges and ε∞ found by perturbation theory with r²SCAN.", "The optical frequencies at Γ are without the shift of the longitudinal modes.", "The sums over the modes are given whether or not the crystal survives to each temperature, and leave out anharmonicity and thermal expansion.", "An instability between the calculated wavevectors could be missed, as could a weak one to a uniform strain.", "The Debye temperature is that of a Debye spectrum with the same mean frequency, and can lie far from the usual one, which rests on the sound waves.", "The dispersion's lines are in the reciprocal axes of the conventional cell, and run from Γ up to the wave that doubles the primitive cell. A point with * is interpolated, which is least sure for the lowest branches, and can make a real mode imaginary. At ζ = 0 the longitudinal modes have their shift for that direction.", "The remaining notes are on the crystal's structure and ground state.", "The gap of a halide in r²SCAN+rVV10 is typically 25 to 35% too narrow, by our tests."], "values": {"has_imaginary_modes": false, "highest_frequency_cm-1": 322, "optical_frequencies_at_gamma_cm-1": [40, 40, 54, 79, 79, 88, 88, 243, 255, 266, 266, 274, 274, 284, 317], "highest_longitudinal_frequency_at_gamma_cm-1": 319, "frequencies_at_zone_boundary_cm-1": {"Z": [24, 24, 32, 32, 37, 37, 80, 80, 88, 88, 249, 249, 267, 267, 274, 274, 315, 315], "X": [44, 44, 62, 62, 71, 71, 93, 93, 154, 154, 259, 259, 267, 267, 281, 281, 315, 315], "R": [44, 44, 64, 64, 71, 71, 92, 92, 154, 154, 259, 259, 267, 267, 281, 281, 315, 315], "M": [73, 73, 106, 106, 115, 115, 117, 117, 145, 145, 274, 274, 276, 276, 300, 300, 304, 304], "A": [73, 73, 106, 106, 116, 116, 116, 116, 145, 145, 275, 275, 275, 275, 300, 300, 304, 304]}, "dispersion_cm-1": {"(ζ, 0, 0)": {"ζ = 0": [0, 0, 0, 40, 40, 54, 79, 88, 88, 100, 243, 255, 266, 274, 274, 284, 317, 318], "ζ = 1/8*": [13, 20, 40, 49, 50, 59, 78, 87, 103, 113, 243, 254, 266, 273, 281, 285, 308, 321], "ζ = 1/4": [26, 40, 44, 46, 75, 79, 81, 83, 129, 136, 248, 255, 266, 271, 277, 295, 303, 322], "ζ = 3/8*": [38, 42, 51, 62, 71, 77, 87, 94, 148, 150, 255, 259, 266, 269, 278, 285, 312, 319], "ζ = 1/2": [44, 44, 62, 62, 71, 71, 93, 93, 154, 154, 259, 259, 267, 267, 281, 281, 315, 315]}, "(ζ, ζ, 0)": {"ζ = 0": [0, 0, 0, 40, 40, 54, 79, 88, 88, 100, 243, 255, 266, 274, 274, 284, 317, 318], "ζ = 1/8*": [26, 44, 48, 53, 57, 62, 90, 94, 107, 111, 244, 254, 274, 277, 281, 288, 305, 317], "ζ = 1/4": [48, 54, 76, 80, 87, 92, 106, 109, 130, 133, 253, 256, 273, 275, 290, 296, 304, 316], "ζ = 3/8*": [68, 69, 92, 100, 103, 112, 114, 118, 141, 144, 266, 267, 274, 274, 297, 298, 307, 310], "ζ = 1/2": [73, 73, 106, 106, 115, 115, 117, 117, 145, 145, 274, 274, 276, 276, 300, 300, 304, 304]}, "(0, 0, ζ)": {"ζ = 0": [0, 0, 0, 40, 40, 54, 79, 79, 88, 88, 243, 255, 266, 266, 274, 274, 313, 317], "ζ = 1/8*": [7, 7, 10, 39, 39, 52, 79, 79, 88, 88, 243, 254, 266, 266, 274, 274, 313, 317], "ζ = 1/4*": [14, 14, 20, 37, 37, 49, 79, 79, 88, 88, 244, 253, 267, 267, 274, 274, 314, 317], "ζ = 3/8*": [20, 20, 29, 34, 34, 44, 79, 79, 88, 88, 246, 251, 267, 267, 274, 274, 314, 316], "ζ = 1/2": [24, 24, 32, 32, 37, 37, 80, 80, 88, 88, 249, 249, 267, 267, 274, 274, 315, 315]}}, "density_of_states": {"bin_width_cm-1": 20, "percent_of_modes": [0, 3, 9, 11, 15, 8, 3, 7, 0, 0, 0, 0, 9, 15, 9, 11, 0]}, "mean_frequency_cm-1": 174, "mean_frequency_by_element_cm-1": {"Zn": 150, "Cl": 187}, "debye_temperature_of_the_mean_frequency_K": 334, "widest_gap_cm-1": 88, "branch_groups": [{"branches": 10, "range_cm-1": [0, 155], "kinetic_energy_percent": {"Cl": 61, "Zn": 39}}, {"branches": 8, "range_cm-1": [243, 322], "kinetic_energy_percent": {"Cl": 74, "Zn": 26}}], "zero_point_energy_meV_per_atom": 32.4, "vibrational_free_energy_meV_per_atom": {"50 K": 31, "100 K": 26, "200 K": 5, "298 K": -27, "600 K": -167, "1000 K": -411}, "vibrational_entropy_J_per_K_mol_atoms": {"50 K": 5.5, "100 K": 13.7, "200 K": 26.6, "298 K": 35.5, "600 K": 52.2, "1000 K": 64.8}, "isochoric_heat_capacity_J_per_K_mol_atoms": {"50 K": 8.6, "100 K": 15.3, "200 K": 21.3, "298 K": 23.1, "600 K": 24.5, "1000 K": 24.8}, "isochoric_specific_heat_at_298_K_J_per_g_K": 0.509, "mean_on_site_force_constant_N_per_m": {"Zn": 126, "Cl": 93}, "rms_displacement_along_one_axis_at_298_K_Å": {"Zn": 0.148, "Cl": 0.153}, "rms_displacement_along_one_axis_at_0_K_Å": {"Zn": 0.054, "Cl": 0.062}, "rms_displacement_by_axis_at_298_K_Å": {"Zn": {"c": 0.17, "perpendicular to c": 0.136}, "Cl": {"c": 0.156, "perpendicular to c": 0.152}}}, "measured": ["Measured on ZnCl2 (phase not stated): heat capacity 71.339 J/(mol K) (298 K, from polynomial fit against temperature).", "Measured on ZnCl2 (phase not stated): standard entropy 108.37 J/(mol K) (298 K).", "Measured on ZnCl2 (phase not stated): standard entropy 108.3 J/(mol K) (298 K).", "Measured on ZnCl2 (phase not stated): standard entropy 111 J/(mol K) (298 K)."], "structure": {"origin_choice": 2, "cell": {"a": 3.661, "c": 10.553}, "sites": [["Zn", "2a", 0.75, 0.25, 0.75], ["Cl", "4d", 0.25, 0.25, 0.1222]], "relaxed_in": "r²SCAN+rVV10", "starting_structure": "a calculated one from the Materials Project"}, "ground_state": {"method": "r²SCAN+rVV10", "program": "dft", "energy_above_hull_meV_per_atom": 0, "magnetic_order": "none"}, "notes_on_the_results": {"notes": ["The zone's boundary is listed only where a wave doubles the cell. The softest mode there has 57% of its kinetic energy on Zn and 43% on Cl, and moves the atoms mostly perpendicular to c. Zn moves furthest."]}, "run_times": {"this_property": ["r²SCAN+rVV10 single point, 5 runs (6 atoms, 128 k-points): 4 to 24 s each on 4 vCPUs, summing to 49 s.", "r²SCAN+rVV10 single point, 30 runs: from 7 s (12 atoms, 64 k-points) to 25 s (24 atoms, 32 k-points) on 16 vCPUs, summing to 7.2 min.", "r²SCAN DFPT permittivity and Born charges with their ground state (6 atoms, 100 k-points, further k-points of its own for the field's response): 30 s on 4 vCPUs (Intel Xeon).", "phonopy, phonon spectrum and thermal properties from given force constants (6 atoms): 2 s on 4 vCPUs (AMD EPYC).", "phonopy, phonon density of states from given force constants (6 atoms): 1 s on 4 vCPUs (AMD EPYC).", "phonopy, phonon dispersion from given force constants (6 atoms): 1 s on 4 vCPUs (AMD EPYC).", "Together these used 2.0 vCPU-hours."]}}